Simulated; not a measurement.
{"formula": "Y4Pd3Ga", "space_group": "Pmm2", "property": "optical response and colour of a metal", "method": {"name": "r²SCAN", "program": "dft", "known_error": "In our tests on 21 metals, its reflectance near 633 nm missed the measured one by 4 percentage points in the median, but by 19 to 28 in copper, TiN and AuAl₂, and in an earlier test by 38 in VN."}, "notes": ["The spectrum is that of independent particles, without local fields or spin–orbit coupling. The free electrons' damping isn't calculated, but taken as 0.1 eV. The transitions between bands are smeared by 0.1 eV, and their lifetimes, which would smooth peaks and dips, are left out.", "A reflectance is a flat surface's at normal incidence, and the colour is that of its mirror reflection in daylight. They and ε are means over polarisations. The film is free-standing and has that mean ε, and the sunlight is AM1.5G. The sphere is far smaller than the wavelength, and a value for a range is a mean over photon energy.", "The lowest plasmon is taken as the first energy at which ε₁ rises through zero with an ε₂ under 2, or under 5 if that zero is sharp. The strongest peak of energy loss can lie far higher. Over 8 eV ε₁ often grazes zero, so the plasmon can be many eV wide, and another zero could have counted. Its energy hasn't been tested against measurement."], "structure": {"cell": {"a": 3.772, "b": 4.491, "c": 10.718}, "sites": [["Y", "1a", 0, 0, 0], ["Y", "1b", 0, 0.5, 0.2845], ["Y", "1c", 0.5, 0, 0.503], ["Y", "1d", 0.5, 0.5, 0.7738], ["Pd", "1a", 0, 0, 0.7224], ["Pd", "1b", 0, 0.5, 0.5553], ["Pd", "1c", 0.5, 0, 0.2183], ["Ga", "1d", 0.5, 0.5, 0.0605]], "relaxed_in": "r²SCAN", "starting_structure": "a calculated one from the Alexandria database"}, "values": {"unscreened_plasma_energy_of_free_electrons_eV": 3.24, "least_unscreened_plasma_energy_over_polarisations_eV": 2.03, "polarisation_of_plasmon_and_onset": "along a", "lowest_plasmon_eV": 12.18, "interband_onset_eV": null, "reflectance_percent": {"450 nm": 44, "550 nm": 54, "633 nm": 54, "650 nm": 55}, "permittivity_at_633_nm": {"ε1": -3.8, "ε2": 14}, "interband_ε2": {"0.5 eV": 64, "0.75 eV": 50, "1 eV": 38, "1.25 eV": 28, "1.5 eV": 23, "2 eV": 14, "3 eV": 7.8, "5 eV": 6.8}, "plasmonic_quality_−ε1/ε2_at_633_nm": 0.28, "colour_CIELAB": {"L*": 78, "a*": -3, "b*": 9, "C*": 10}, "sunlight_absorbed_by_an_opaque_piece_percent": 41, "daylight_through_a_10_nm_film_percent": 33, "width_of_hyperbolic_range_eV": 0.0, "absorption_of_a_small_sphere_in_water_um2_per_um3": {"400 to 700 nm": 24, "700 to 1350 nm": 5.9}, "mean_interband_ε2_from_800_to_2500_nm": 39}, "ground_state": {"method": "r²SCAN", "program": "dft", "energy_above_hull_meV_per_atom": 20, "magnetic_order": "none"}, "notes_on_the_results": {"notes": ["The free electrons' plasma energy is 3.24 eV (4.1 along a, 3.3 along b and 2.0 along c). The plasmon is given for light polarised along a, where the crystal conducts best. That polarisation's ε₁ first rises through zero at 3.52 eV, but with an ε₂ of 6.8 that is too damped to count as a plasmon. The lowest zero that is sharp, or has little loss, is the plasmon at 12.18 eV.", "For light polarised along a, the ε₂ of the transitions between bands is already over 1 at 0.3 eV, the lowest energy that is looked at, so no onset is given. A clear window, in which it stays under 1 just above the plasmon, is looked for only where the plasmon lies under 5 eV.", "At 633 nm, by axis, ε is −0.42 + 15i along a, −2.9 + 11i along b and −8.2 + 15i along c. Depending on the polarisation, it reflects 50% along a, 50% along b and 62% along c, a contrast of 12 points.", "The absorption of a small sphere of it in water has no strong, clear peak between 0.5 and 5 eV, but rises to 73 μm² per μm³ by 5 eV. The sphere's plasmon needs ε₁ near −3.5 and a small ε₂.", "From 2.58 eV to 3.52 eV, ε₁ is negative for one polarisation and positive for another, and that is the widest of several such stretches. But to count as hyperbolic it has to be larger in size than ε₂ in both, and no such range is 0.05 eV wide. Within that stretch it comes nearest at 3.04 eV, where ε is −2.8 + 7.4i along a, 2.6 + 8.8i along b and −0.26 + 7.5i along c."]}, "run_times": {"this_property": ["r²SCAN single point with independent-particle optics (8 atoms, 336 k-points, 168-point k-mesh for the optics, 145 bands, k·p interpolation between the k-points): 2.3 min on 4 vCPUs (AMD EPYC)."]}}